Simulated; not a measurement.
{"formula": "NaPbCuF6", "space_group": "P312", "property": "relaxed structure and formation energy", "method": {"name": "r²SCAN", "program": "dft", "known_error": "On oxides and halides in our tests, it missed measured formation enthalpies by 0.07 eV per atom and volumes by 1% on average. Its competing phases and elements may have used any of our builds. Put on one zero, their energies agreed within 0.13 meV per atom in nine of ten, but about one magnetic run in fifty ended in another state."}, "notes": ["A learned potential took the relaxation's first steps, and DFT finished it. No distortion of lower symmetry was looked for, except any that an order of spins or orbitals brings, so the crystal may be unstable against one.", "The values with spin–orbit coupling rest on a further run, with no atom moved and the spins started along c. All the others leave it out. In our tests on four compounds of Pb, formation energies lay 0.12 eV per atom below measured enthalpies on average without the coupling, and 0.03 below with it.", "The hull is built from a list of measured and predicted phases of these elements, in the same method. Most of those were relaxed by a learned potential and then loosely by DFT, which in a few left the potential's cell as it was.", "In our tests the cohesive energies of 22 transition metals missed by 0.4 eV per atom on average, and a compound carries its elements' errors in proportion.", "Without spin–orbit coupling, which lowers free atoms of Tl, Pb, Bi and Po, the cohesive energy is too high.", "The formation energy is relative to bcc Na, fcc Pb, fcc Cu and F₂ molecules.", "Our list of phases has no other structure of this formula, so none was compared.", "A non-collinear magnetic order, of which none was calculated, may be lower.", "Its gap is called direct or indirect in the zone of the magnetic cell, which is twice as large as the crystal's primitive cell and folds its bands.", "r²SCAN can choose the wrong magnetic order, or give one to a crystal that really has none."], "caution": "Some of these results are doubtful; see the notes after them.", "values": {"formation_energy_eV_per_atom": -2.299, "energy_above_hull_meV_per_atom": 31, "cohesive_energy_eV_per_atom": 3.75, "band_gap_eV": 1.15, "gap_is_direct": false, "least_direct_gap_eV": 1.24, "density_g_per_cm3": 5.18, "volume_Å3_per_atom": 14.51, "magnetic_order": "antiferromagnetic", "kind_of_order_is_decided_in_this_method": true, "net_moment_μB_per_formula_unit": 0.0, "formation_energy_with_spin_orbit_eV_per_atom": -2.256, "band_gap_with_spin_orbit_eV": 1.11, "dimensions_of_bonding": 3, "is_polar": false, "nearest_neighbours_Å": {"Cu–F": 1.9, "Na–F": 2.24, "Pb–F": 2.44}, "neighbours": {"Na": "6 F at 2.24 Å [NaF₆ octahedron, angles 73 to 99°]", "Pb": "6 F at 2.44 Å [PbF₆ octahedron, angles 84 to 99°]", "Cu": "6 F at 1.90 Å [CuF₆ octahedron]", "F": "1 Cu at 1.90 Å, 1 Na at 2.24 Å and 1 Pb at 2.44 Å"}, "shortest_distances_of_other_pairs_Å": {"Na–Cu": 3.16}, "lowest_mixture_of_other_formulas": [{"formula": "Na2PbF6", "space_group": "P4_2/mnm", "share_of_atoms": 0.5, "formation_energy_eV_per_atom": -2.577, "structure_is_by_analogy": true}, {"formula": "CuF2", "space_group": "P2_1/c", "share_of_atoms": 0.25, "formation_energy_eV_per_atom": -1.833, "structure_is_from": "the Materials Project"}, {"formula": "Pb2CuF6", "space_group": "P2_1/c", "share_of_atoms": 0.25, "formation_energy_eV_per_atom": -2.333, "structure_is_from": "our own calculations"}], "energy_above_that_mixture_meV_per_atom": 31}, "structure": {"cell": {"a": 5.468, "c": 5.046}, "sites": [["Na", "1a", 0, 0, 0], ["Pb", "1d", "1/3", "2/3", 0.5], ["Cu", "1e", "2/3", "1/3", 0], ["F", "6l", 0.3802, 0.0484, 0.7849]], "relaxed_in": "r²SCAN", "before_relaxation": {"source": "a calculated one from the Alexandria database", "space_group": "P312", "cell": {"a": 5.553, "c": 5.083}, "sites": [["Na", "1a", 0, 0, 0], ["Pb", "1d", "1/3", "2/3", 0.5], ["Cu", "1e", "2/3", "1/3", 0], ["F", "6l", 0.3784, 0.0443, 0.7817]]}}, "notes_on_the_results": {"notes": ["Through its 6 F, Na shares edges with 3 Cu, and corners with 6 Pb. Through its 6 F, Pb shares corners with 6 Na and 6 Cu. Through its 6 F, Cu shares edges with 3 Na, and corners with 6 Pb.", "Without a U, the gap in r²SCAN of a compound with moments on an open d shell can be several times too narrow."]}, "run_times": {"relaxation_and_ground_state": ["The learned potential PET-MAD, first guess at the structure, which DFT may not use (9 atoms): 12 s on 4 vCPUs (AMD EPYC).", "r²SCAN single point, 9 runs: from 11 s (9 atoms, 150 k-points, light settings) to 63 s (9 atoms, 384 k-points, spin-polarised) on 4 vCPUs (Intel Xeon), summing to 4.0 min.", "r²SCAN single point, 5 runs (spin-polarised): from 13 s (18 atoms, 96 k-points, light settings) to 36 s (18 atoms, 192 k-points) on 16 vCPUs (Intel Xeon), summing to 1.8 min.", "r²SCAN relaxation, 2 runs (spin-polarised): 10 s (9 atoms, 392 k-points, 7 steps) and 23 s (18 atoms, 36 k-points, 4 steps) on 16 vCPUs.", "r²SCAN single point with band energies, 3 runs (18 atoms, 192 k-points, spin-polarised): from 19 s (bands at 72 k-points) to 38 s (bands at 68 k-points) on 16 vCPUs, summing to 79 s.", "r²SCAN single point with band energies (18 atoms, 24 k-points, bands at 12 k-points, spin-polarised): 38 s on 4 vCPUs (Intel Xeon).", "r²SCAN+SOC single point with band energies (18 atoms, 24 k-points, bands at 12 k-points): 10 s on 16 vCPUs (AMD EPYC).", "Together these used 81 vCPU-minutes."]}}